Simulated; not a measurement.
{"formula": "Ca2ZnP2", "space_group": "Cmc2_1", "property": "Bader charges", "method": {"name": "r²SCAN, with Bader's analysis of the density", "program": "our DFT code", "known_error": "In our tests on over 100 crystals, our DFT code's and VASP's mean charges of an element differed by 0.01 e in the median, and by about 0.3 e at most, in perchlorates, where our DFT code's match a calculation with all the electrons."}, "notes": ["Sites are numbered by element in the order of the structure's list, and are given only where an element's atoms differ by 0.05 e or more.", "A Bader charge is not an oxidation state: in a salt it's usually smaller, and in an alloy it also counts how the atoms share the space.", "Our own script averages the atoms' charges, and gives any maximum of the density on a bond between two like atoms of a non-metal or metalloid to those atoms.", "The remaining notes are on the crystal's structure and ground state.", "The gap in r²SCAN is typically 20 to 30% too narrow, by our tests."], "structure": {"cell": {"a": 4.064, "b": 15.467, "c": 6.993}, "sites": [["Ca", "4a", 0, 0.0326, 0], ["Ca", "4a", 0, 0.2041, 0.333], ["Zn", "4a", 0, 0.4054, 0.1513], ["P", "4a", 0, 0.1695, 0.7367], ["P", "4a", 0, 0.4379, 0.7944]], "relaxed_in": "r²SCAN", "starting_structure": "a calculated one, made by putting other elements into a structure from the Materials Project or the Crystallography Open Database and relaxing it with the learned potential PET-OMat"}, "values": {"mean_charges_e": {"Ca": 1.43, "Zn": 0.44, "P": -1.65}, "charges_of_unlike_sites_e": {"Ca1": 1.41, "Ca2": 1.46, "P1": -1.61, "P2": -1.69}, "mean_basin_volumes_Å3": {"Ca": 14.1, "Zn": 15.1, "P": 33.3}}, "ground_state": {"method": "r²SCAN", "program": "our DFT code", "energy_above_hull_meV_per_atom": 0, "magnetic_order": "none"}, "run_times": {"this_property": ["Our DFT code, r²SCAN single point with Bader charges (10 atoms, 162 k-points): 18 s on 4 vCPUs (AMD EPYC)."]}}